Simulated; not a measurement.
{"formula": "CaO", "space_group": "P6_3/mmc", "property": "orbital make-up of the electronic states", "method": {"name": "r²SCAN, with Löwdin's projections of the states", "program": "our DFT code", "known_error": "In our tests on 61 crystals, our DFT code and VASP agreed within 0.05 eV on a centre and 1 point on a share nine times in ten, but another choice of orbitals often changes a share by 10 to 60% of itself, and typically moves a centre by 0.1 eV, or by 0.3 for an early metal's d and 0.7 for a metal's p."}, "notes": ["Our DFT code projects the states on free atoms' orbitals, made orthogonal by Löwdin's method, and our own script averages over energy, so counts and shares are approximate.", "A shell's centre is the mean energy of the middle 80% of its filled states, over all its element's atoms, and its marks are the means around their 10% and 90% points. Its count includes its share of the bonds, so a formally empty shell has one too.", "What a shell has below the lowest energy that is counted, as in the 2s bands of N, O and F, is left out, so its count can be short.", "Energies are from the valence-band top, and states are counted down to −12 eV. A shell may have gaps between its marks, so its centre is a mean and needn't be a level. Weight in a distant band can pull a mark far out, and the centre too.", "The shares of the highest filled and the lowest empty state are means over any states that are degenerate with them. Those within 0.3 eV can differ, since a flatter band nearby can outweigh that state.", "The rest of the states lies in shells that aren't named, such as most elements' outer s, or in no orbital, as between the atoms. Most metals' empty p shells aren't projected on, so their neighbours' counts and shares take in part of that weight.", "The empty d shell of Ca is projected on for the shares, and not for the counts.", "The d shell of Ca is wide enough to take in part of the neighbours' states, so its weight in the filled states can be too high.", "The remaining notes are on the crystal's structure and ground state.", "The gap in r²SCAN is typically 20 to 30% too narrow, by our tests."], "values": {"filled_shells": {"O 2p": {"electrons_per_atom": 5.4, "centre_eV": -1.25, "lower_mark_eV": -2.1, "upper_mark_eV": -0.5}}, "shares_within_0.3_eV_of_the_valence_band_top_percent": {"O 2p": 94, "Ca 3d": 4, "the rest": 2}, "shares_within_0.3_eV_of_the_conduction_band_bottom_percent": {"Ca 3d": 94, "O 2p": 1, "the rest": 5}, "shares_of_the_highest_filled_state_percent": {"O 2p": 98, "the rest": 2}, "shares_of_the_lowest_empty_state_percent": {"Ca 3d": 95, "the rest": 4}}, "structure": {"cell": {"a": 3.358, "c": 45.159}, "sites": [["Ca", "2a", 0, 0, 0], ["Ca", "2c", "1/3", "2/3", 0.25], ["Ca", "4e", 0, 0, 0.1256], ["Ca", "4f", "1/3", "2/3", 0.0628], ["Ca", "4f", "1/3", "2/3", 0.6872], ["O", "4e", 0, 0, 0.218], ["O", "4f", "1/3", "2/3", 0.1564], ["O", "4f", "1/3", "2/3", 0.5308], ["O", "4f", "1/3", "2/3", 0.5948]], "relaxed_in": "r²SCAN", "starting_structure": "a guess, made by putting other elements into another crystal's structure, and relaxing or resizing it with learned potentials"}, "ground_state": {"method": "r²SCAN", "program": "our DFT code", "energy_above_hull_meV_per_atom": 54, "magnetic_order": "none"}, "notes_on_the_results": {"notes": ["The remaining notes are on the crystal's structure and ground state.", "The crystal's relaxation began in space group Cmcm with 32 atoms in the primitive cell, and ended within 0.03 Å of the higher symmetry of space group P6_3/mmc.", "The crystal lies 54 meV per atom above another structure of this formula, a measured one (COD 9006712) in space group Fm-3m."]}, "run_times": {"this_property": ["Our DFT code, r²SCAN single point with density of states, 2 runs (32 atoms, 243 k-points, 1,083-point k-mesh for the density of states): 1.8 to 1.9 min each on 16 vCPUs (AMD EPYC).", "Of these, the runs added for the analysis of the shells (methods run: r²SCAN) used 29 vCPU-minutes.", "Of these, the runs added for the analysis of the band edges (methods run: r²SCAN) used 30 vCPU-minutes.", "A calculation may also rest on runs that weren't added for it."]}}